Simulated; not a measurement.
{"formula": "Pt(NH3)2(NO2)2", "space_group": "C2/m", "property": "relaxed structure and formation energy", "method": {"name": "r²SCAN+rVV10", "program": "dft", "known_error": "On molecular and organic crystals with hydrogen in our tests, none with a Hubbard U, it put 14 formation energies 0.1 eV per atom below their measured enthalpies, and made volumes 5% too small, on average. Its competing phases and elements may have used any of our builds. Put on one zero, their energies agreed within 0.13 meV per atom in nine of ten, but about one magnetic run in fifty ended in another state."}, "notes": ["The values with spin–orbit coupling rest on a further run, with no atom moved. All the others leave it out.", "The hull is built from a list of measured and predicted phases of these elements, in the same method. Most of those were relaxed by a learned potential and then loosely by DFT, which in a few left the potential's cell as it was.", "In our tests the cohesive energies of 22 transition metals missed by 0.4 eV per atom on average, and a compound carries its elements' errors in proportion.", "The formation energy leaves out zero-point energy, which matters with so much hydrogen, and in our tests those of compounds rich in N–H bonds lay 0.06 to 0.19 eV per atom below their measured enthalpies.", "The cohesive energy is relative to free atoms, and not to free molecules.", "A label such as N1 counts that element's sites, in the structure's order.", "The formation energy is relative to fcc Pt, O₂ molecules, N₂ molecules and H₂ molecules.", "Another structure of this formula may hold other molecules, as an isomer does, and then isn't a form of the same compound.", "In a crystal of molecules, the gap in r²SCAN+rVV10 was typically 35 to 45% narrower than by G₀W₀ in our tests.", "With spin–orbit coupling a gap in r²SCAN+rVV10 is usually too narrow, so it needn't be nearer the real one than the gap without."], "structure": {"cell": {"a": 7.4, "b": 8.929, "c": 4.288, "beta": 96.98}, "sites": [["Pt", "2a", 0, 0, 0], ["O", "8j", 0.0987, 0.2949, 0.2039], ["N", "4g", 0, 0.2247, 0], ["N", "4i", 0.2493, 0, 0.2644], ["H", "4i", 0.3504, 0, 0.1223], ["H", "8j", 0.2333, 0.4072, 0.597]], "relaxed_in": "r²SCAN+rVV10", "before_relaxation": {"source": "a calculated one from the Materials Project", "space_group": "C2", "cell": {"a": 8.131, "b": 9.477, "c": 5, "beta": 103.99}, "sites": [["Pt", "2a", 0, 0, 0], ["O", "4c", 0.0857, 0.2795, 0.2047], ["O", "4c", 0.0999, 0.7194, 0.1893], ["N", "2a", 0, 0.2138, 0], ["N", "2a", 0, 0.7857, 0], ["N", "4c", 0.2354, 0.0027, 0.2735], ["H", "4c", 0.1711, 0.5225, 0.8274], ["H", "4c", 0.2387, 0.0828, 0.4132], ["H", "4c", 0.2388, 0.408, 0.6252]]}}, "values": {"formation_energy_eV_per_atom": -0.444, "energy_above_hull_meV_per_atom": 278, "cohesive_energy_eV_per_atom": 3.82, "band_gap_eV": 2.57, "gap_is_direct": false, "least_direct_gap_eV": 2.72, "density_g_per_cm3": 3.79, "volume_Å3_per_atom": 9.37, "magnetic_order": "none", "formation_energy_with_spin_orbit_eV_per_atom": -0.44, "band_gap_with_spin_orbit_eV": 2.34, "least_direct_gap_with_spin_orbit_eV": 2.45, "dimensions_of_bonding": 0, "is_polar": false, "nearest_neighbours_Å": {"N–H": 1.02, "O–N": 1.24, "Pt–N": 2.01}, "neighbours": {"Pt": "4 N (2 at 2.01 and 2 at 2.04 Å) [PtN₄ square]", "O": "1 N at 1.24 Å", "N1": "2 O at 1.24 Å (119° apart) and 1 Pt at 2.01 Å", "N2": "3 H at 1.02 Å and 1 Pt at 2.04 Å", "H1": "1 N at 1.02 Å, facing 2 O at 2.36 Å (N–H···O 122°)", "H2": "1 N at 1.02 Å, facing 1 O at 2.11 Å (N–H···O 150°)"}, "lowest_mixture_of_other_formulas": [{"formula": "H2O", "space_group": "R-3", "share_of_atoms": 0.6, "formation_energy_eV_per_atom": -1.067, "structure_is_from": "the Materials Project"}, {"formula": "N2", "space_group": "P4_2/mnm", "share_of_atoms": 0.267, "formation_energy_eV_per_atom": -0.047, "structure_is_from": "the Materials Project"}, {"formula": "Pt3O4", "space_group": "Pm-3n", "share_of_atoms": 0.117, "formation_energy_eV_per_atom": -0.594, "structure_is_from": "the Materials Project"}, {"formula": "Pt", "share_of_atoms": 0.017}], "energy_above_that_mixture_meV_per_atom": 278}, "notes_on_the_results": {"notes": ["DFT reaches this structure both by itself and after a learned potential has taken the relaxation's first steps. No distortion of lower symmetry was looked for, except any that an order of spins or orbitals brings, so the crystal may be unstable against one.", "The crystal's relaxation began in space group C2 with 15 atoms in the primitive cell, and ended within 0.03 Å of the higher symmetry of space group C2/m.", "The strongest bonds, judged by their lengths, form separate PtO₄N₄H₆ groups, and the shortest contact between those is O–H at 2.11 Å. Between atoms other than H it is O–N at 3.03 Å.", "Another structure of this formula, one from the Materials Project in space group P2_1/c, lies 3 meV per atom below the crystal, which counts as a tie, and its volume is about 2% smaller.", "No moments survive from a start with parallel spins.", "The band gap is indirect, from the zone-boundary point k = (0, 1, 0.5) to the zone-boundary point k = (0, 0, 0.5). The least direct gap lies at a point near k = (0, 0.11, 0.5). Here k is in the reciprocal axes of the conventional cell."]}, "run_times": {"relaxation_and_ground_state": ["r²SCAN+rVV10 single point, 3 runs (15 atoms): from 9 s (48 k-points) to 36 s (48 k-points, spin-polarised) on 4 vCPUs (Intel Xeon), summing to 72 s.", "r²SCAN+rVV10 relaxation, 5 runs (15 atoms): from 9 s (75 k-points, 2 steps) to 15 s (36 k-points, 8 steps) on 16 vCPUs, summing to 56 s.", "r²SCAN+rVV10 single point with band energies, 3 runs (15 atoms, 75 k-points): from 3 s (bands at 47 k-points) to 8 s (bands at 154 k-points) on 16 vCPUs, summing to 16 s.", "r²SCAN+rVV10+SOC single point with band energies, 2 runs (15 atoms, 48 k-points): 6 s (bands at 13 k-points) and 7 s (with a search for the band edges over many further k-points) on 16 vCPUs (AMD EPYC).", "Together these used 27 vCPU-minutes."]}}